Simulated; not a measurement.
{"formula": "BiZnO2Cl", "space_group": "P2_1/m", "property": "refractive index and optical absorption", "method": {"name": "r²SCAN+rVV10 by independent particles, moved to HSE06's gap, without excitons, local fields, phonons or spin–orbit coupling", "program": "dft", "known_error": "In our tests on 54 crystals with direct gaps over 1.2 eV, it missed the refractive index measured below the gap by 3% on average, while Abbe numbers were about a quarter too high, and absorption near the edge was often only half the measured."}, "notes": ["Local fields would lower the index and the absorption most for light polarised perpendicular to its layers. In our tests on four layered semiconductors, that index less the one within the layers was 0.2 to 0.6 too high, so a large birefringence may be half the real one, and a small one many times too small or of the wrong sign. If p, d or f levels of Bi form a band edge, spin–orbit coupling mixes them, which can brighten a weak or forbidden transition, though not one that parity forbids, and can shrink the spread between polarisations.", "The onsets share the error of HSE06's gap. In our tests on 56 compounds of Tl, Pb or Bi, HSE06 without spin–orbit coupling missed the measured gap by 0.5 eV on average, and was usually too wide.", "Coordinates of k are in the reciprocal axes of the conventional cell.", "The remaining notes are on the crystal's structure and ground state.", "Without spin–orbit coupling, a wide gap in r²SCAN+rVV10 of an oxide of Bi is typically within about 10% of the measured edge of absorption.", "With spin–orbit coupling a gap in r²SCAN+rVV10 is usually too narrow, so it needn't be nearer the real one than the gap without."], "caution": "Some of these results are doubtful; see the notes after them.", "structure": {"cell": {"a": 6.048, "b": 4.112, "c": 7.127, "beta": 88.94}, "sites": [["Bi", "2e", 0.2068, 0.25, 0.1161], ["Zn", "2e", 0.0981, 0.25, 0.627], ["O", "2e", 0.0067, 0.25, 0.3632], ["O", "2e", 0.9508, 0.25, 0.8918], ["Cl", "2e", 0.4666, 0.25, 0.7016]], "relaxed_in": "r²SCAN+rVV10", "starting_structure": "a calculated one, made by putting other elements into a structure from the Materials Project or the Crystallography Open Database and relaxing it with the learned potential PET-OMat"}, "values": {"refractive_index_at_long_wavelengths": 2.04, "electronic_permittivity": 4.18, "refractive_index_at_589_nm": 2.1, "refractive_index_at_589_nm_by_polarisation": {"at 26° from a": 2.07, "along b": 2.11, "at 25° from c": 2.12}, "birefringence_at_long_wavelengths": 0.046, "birefringence_at_589_nm": 0.052, "abbe_number": 27, "onset_of_direct_absorption_at_1_per_μm_eV": 5.09, "onset_above_band_gap_eV": 0.48, "onset_of_direct_absorption_at_10_per_μm_eV": 5.24, "direct_absorption_at_589_nm_per_μm": 0, "efficiency_of_an_ideal_solar_cell_0.5_μm_thick_by_direct_absorption_percent": 0.0}, "ground_state": {"method": "r²SCAN+rVV10", "program": "dft", "energy_above_hull_meV_per_atom": 76, "magnetic_order": "none"}, "notes_on_the_results": {"notes": ["Every transition is moved up by 0.97 eV, which makes the least direct gap 5.08 eV, as in HSE06. The band gap in HSE06 is 4.62 eV, and without phonons nothing is absorbed between the two.", "The transition across r²SCAN+rVV10's least direct gap, at a point near k = (0.2, 0.35, −0.46), is weak: its Kane energy 2|p|²/m is 0.60 eV, as a mean over polarisations. The first transition at that point whose mean Kane energy is 1 eV or more lies 0.61 eV higher.", "Some polarisation reaches 1 per μm at 5.08 eV, and at 5.21 eV all of them do, a spread of 0.12 eV. The first polarisation lies at 23° from c and the last at 19° from a, 87° apart.", "Up to 12 eV, the mean ε₂, smoothed by 0.1 eV, has peaks of 5.4 at 5.9 eV and 6.3 at 6.9 eV.", "Spin–orbit coupling, which is left out, narrows the least direct gap by 0.45 eV, and may move the onsets by as much."]}, "run_times": {"this_property": ["HSE06 single point with band energies (10 atoms, 45 k-points, bands at 10 k-points): 24 s on 16 vCPUs (AMD EPYC).", "r²SCAN+rVV10 single point with independent-particle optics (10 atoms, 90 k-points, 45-point k-mesh for the optics, 82 bands, k·p interpolation between the k-points): 35 s on 4 vCPUs (Intel Xeon).", "r²SCAN+rVV10 single point with independent-particle optics (10 atoms, 90 k-points, 1 k-point for the optics, 20 empty bands): 25 s on 4 vCPUs (Intel Xeon).", "Together these used 10 vCPU-minutes."]}}